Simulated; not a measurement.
{"formula": "BS2", "space_group": "P2_1/c", "property": "point defect", "of": {"defect": "S vacancy", "site": ["S", "4e", 0.3886, 0.7393, 0.7845]}, "method": {"name": "r²SCAN+rVV10 supercell at one k-point, searched from several starting structures in PBEsol, corrected for its size, and set against HSE06's band edges", "program": "VASP 6.6.1, with our DFT code for the band edges and the permittivity, and pydefect 0.10.1 for the correction", "known_error": "Seven anion vacancies' levels were 0.6 eV from measured ones on average; formation energies were 0.5 eV off for Schottky and Frenkel pairs, nearly all in halides, and a like calculation of neutral oxygen vacancies was 0.8 eV off."}, "notes": ["Charges from +2 to −2 were calculated, in a supercell of 72 atoms whose images lie 10.5 Å apart. There, at one mean-value k-point, away from Γ, VASP relaxed 15 defect structures with PBEsol, and then, with r²SCAN+rVV10, the best at each charge that the defect held. A relaxation stops, often at its first step in the second functional, once it is predicted to gain under 4 meV more in the first or 8 meV in the second, and that gain is counted. One that runs out of steps may have up to 50 meV left. The size correction (after Kumagai and Oba) uses a static permittivity of 2.9 to 6.7 by axis. Of three sites it is on the one that is lowest at a charge of 0, by 0.98 and 2.36 eV in PBEsol. Its other charges were started only there, and on another site its levels may differ. Of the four sites that S has, only three were calculated.", "The remaining notes are on the crystal's structure and ground state.", "The gap in r²SCAN+rVV10 is typically 20 to 30% too narrow, by our tests."], "caution": "Some of these results are doubtful; see the notes after them.", "values": {"host_band_gap_eV": 3.27, "stable_charges": [0], "transition_levels": [], "formation_energy_with_fermi_level_at_valence_band_top_eV": {"0": 0.87, "-1": 4.35}, "formation_energy_with_fermi_level_in_mid_gap_eV": 0.87, "growth_for_these_energies": {"favours_the_defect": "most", "chemical_potentials_from_elements_at_0_K_eV": {"S": -0.3}, "in_equilibrium_with": ["solid B₂S₃ from Alexandria"]}, "opposite_growth": {"chemical_potentials_from_elements_at_0_K_eV": {"S": 0.0}, "in_equilibrium_with": ["elemental S"], "adds_to_formation_energy_eV": 0.3}}, "structure": {"cell": {"a": 6.806, "b": 10.544, "c": 7.683, "beta": 117.68}, "sites": [["B", "4e", 0.02, 0.1344, 0.2516], ["B", "4e", 0.1728, 0.6334, 0.7655], ["S", "4e", 0.0832, 0.1977, 0.759], ["S", "4e", 0.2451, 0.5857, 0.2753], ["S", "4e", 0.245, 0.0329, 0.2728], ["S", "4e", 0.3886, 0.7393, 0.7845]], "relaxed_in": "r²SCAN+rVV10", "starting_structure": "a calculated one from the Materials Cloud three-dimensional crystals database, as copied in the data set Massive Atomic Diversity"}, "ground_state": {"method": "r²SCAN+rVV10", "program": "our DFT code", "energy_above_hull_meV_per_atom": 0, "magnetic_order": "none"}, "notes_on_the_results": {"notes": ["Aligned by the mean electrostatic potential, HSE06's valence-band top lies 0.38 eV below r²SCAN+rVV10's, and its conduction-band bottom 0.23 eV above r²SCAN+rVV10's, whose gap is 2.65 eV with the supercell's settings. Unless it is said below, a deep level stays put while those edges move, so its depth changes by that edge's shift.", "The defect is neutral at every Fermi level, with no level in the gap. No negative state was found to be stable in the gap (though the crossing (0/−1) lies only 0.21 eV inside the conduction band).", "At a charge of 0, one S atom nearby moves 1.2 Å, to lie between two empty sites, and then has 2 B at 1.83 to 1.85 Å.", "At a charge of −1, where it isn't stable, the last carriers may be the band's own, which only so small a cell holds near the defect. Only the nearest neighbours are listed, so longer bonds may be left out. HSE06 often makes so wide a gap too narrow, by a few tenths of an eV or, in the widest, by over 2 eV, so levels may lie further from one edge or both than is given, and one just inside the true gap may be missed. The edges' error also passes into the formation energies of charged states, and of those with a shallow or localised carrier."]}, "run_times": {"this_property": ["Our DFT code, r²SCAN single point (24 atoms, 24 k-points): 14 s on 4 vCPUs (AMD EPYC).", "Our DFT code, r²SCAN single point (24 atoms, 90 k-points): 12 s on 16 vCPUs (AMD EPYC).", "Our DFT code, r²SCAN single point with band energies, 3 runs (24 atoms, 24 k-points): from 9 s (bands at 43 k-points) to 16 s (bands at 73 k-points) on 16 vCPUs (AMD EPYC), summing to 35 s.", "Our DFT code, HSE06 single point with band energies (24 atoms, 24 k-points, bands at 3 k-points): 82 s on 32 vCPUs (AMD EPYC).", "Our DFT code, r²SCAN single point with band energies (24 atoms, 48 k-points, bands at 4 k-points): 9 s on 16 vCPUs (AMD EPYC).", "Our DFT code, r²SCAN DFPT Γ-point phonons, permittivity and Born charges with their ground state (24 atoms, 32 k-points, further k-points of its own for the field's response): 64 s on 16 vCPUs (AMD EPYC).", "pydefect, finite-size charge corrections, 11 runs: 2 to 3 s each on 4 vCPUs, summing to 28 s.", "Its runs, timed or not, include those on the perfect crystal, and any on an element, but not those behind its hull of competing phases."]}}